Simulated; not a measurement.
{"formula": "Mn2SnF8", "space_group": "C2/m", "property": "phonon spectrum", "method": {"name": "harmonic phonons by finite displacements in r²SCAN+U", "program": "Our DFT code for the forces and phonopy 4.13 for the interpolation, with our own scripts for the force constants and sums", "known_error": "In our tests of r²SCAN, 11 of 136 crystals with a measured structure had an imaginary mode, and in 7 crystals whose lowest mode was at 20i to 73i cm⁻¹, VASP's lay within 9 cm⁻¹ of it."}, "notes": ["The force constants are from frozen waves at 8 distinct wavevectors, on a superlattice that is at least 8 Å across.", "Its magnetic state has less symmetry than its space group, as has any distortion that comes with it, which can split modes, and where it makes two kinds of one named point, the softer is listed.", "The LO–TO splitting is from Born charges and ε∞ found by perturbation theory in our DFT code with PBEsol+U, on the crystal as relaxed in PBEsol+U, with a U of 3.9 eV on Mn, so the longitudinal modes and the highest frequency are less sure than the rest.", "The optical frequencies at Γ are without the shift of the longitudinal modes.", "The zone's boundary is listed only where a wave doubles the cell.", "The dispersion's lines are in the reciprocal axes of the conventional cell, and run from Γ up to the wave that doubles the primitive cell. A point with * is interpolated, which is least sure for the lowest branches, and can make a real mode imaginary. At ζ = 0 the longitudinal modes have their shift for that direction. On a superlattice under 10 Å across, a low mode with * can be off by half or more, as one was in our test of HfVGe. The moments make some equivalent directions unlike. Each line is only one of those, and its indices don't say which.", "A negative frequency is an imaginary one.", "Wavevectors q are in the reciprocal axes of the conventional cell.", "The values leave out spin–orbit coupling.", "The remaining notes are on the crystal's structure and ground state.", "In our tests on five chlorides and bromides, the gap in r²SCAN with a U was up to 1.5 eV too narrow. We have tested no fluoride, whose gap may be several eV too narrow.", "r²SCAN+U can choose the wrong magnetic order, or give one to a crystal that really has none."], "caution": "Some of these results are doubtful; see the notes after them.", "values": {"has_imaginary_modes": true, "most_imaginary_frequency_cm-1": -47, "most_imaginary_at": "q = (0, 0, 1/2)", "highest_frequency_cm-1": 655, "optical_frequencies_at_gamma_cm-1": [76, 89, 110, 113, 122, 135, 139, 167, 173, 196, 209, 214, 226, 230, 250, 256, 260, 261, 267, 269, 292, 325, 368, 378, 471, 482, 522, 529, 599, 601], "highest_longitudinal_frequency_at_gamma_cm-1": 655, "frequencies_at_zone_boundary_cm-1": {"q = (0, 0, 1/2)": [-47, 44, 65, 100, 103, 115, 115, 138, 141, 142, 180, 195, 202, 211, 216, 220, 224, 236, 256, 260, 280, 282, 287, 334, 337, 383, 384, 449, 471, 538, 555, 604, 613], "q = (1, 0, 0)": [36, 47, 65, 90, 102, 122, 122, 129, 151, 153, 170, 172, 194, 201, 212, 228, 229, 230, 264, 265, 275, 283, 296, 301, 319, 363, 385, 449, 524, 543, 543, 593, 625], "q = (1/2, 1/2, 1/2)": [39, 71, 89, 93, 96, 98, 120, 128, 163, 164, 171, 182, 190, 202, 203, 220, 222, 232, 249, 274, 279, 286, 305, 306, 345, 378, 385, 460, 516, 524, 547, 605, 609], "q = (1, 0, 1/2)": [53, 55, 63, 85, 100, 100, 121, 147, 149, 160, 179, 187, 193, 195, 212, 213, 240, 242, 246, 251, 280, 285, 308, 333, 338, 370, 389, 472, 522, 525, 536, 599, 606], "q = (1/2, 1/2, 0)": [58, 61, 83, 96, 100, 115, 119, 136, 138, 143, 149, 173, 188, 192, 209, 221, 227, 239, 257, 262, 274, 284, 306, 317, 321, 363, 374, 478, 517, 526, 550, 599, 626]}, "dispersion_cm-1": {"(ζ, 0, 0)": {"ζ = 0": [0, 0, 0, 88, 89, 110, 113, 122, 135, 140, 167, 173, 198, 209, 214, 226, 233, 256, 256, 260, 267, 269, 292, 308, 325, 368, 405, 471, 482, 522, 550, 599, 643], "ζ = 1/2*": [30, 32, 78, 95, 97, 107, 119, 133, 143, 148, 166, 169, 172, 203, 207, 220, 235, 240, 259, 267, 282, 286, 288, 309, 324, 362, 394, 458, 499, 534, 550, 596, 635], "ζ = 1": [36, 47, 65, 90, 102, 122, 122, 129, 151, 153, 170, 172, 194, 201, 212, 228, 229, 230, 264, 265, 275, 283, 296, 301, 319, 363, 385, 449, 524, 543, 543, 593, 625]}, "(0, ζ, 0)": {"ζ = 0": [0, 0, 0, 76, 89, 110, 113, 123, 135, 139, 173, 196, 202, 214, 226, 230, 234, 250, 256, 261, 264, 267, 292, 299, 325, 368, 378, 471, 482, 529, 599, 602, 603], "ζ = 1/2*": [39, 55, 66, 100, 103, 112, 125, 130, 134, 147, 159, 184, 184, 206, 215, 219, 236, 241, 255, 262, 271, 289, 291, 304, 322, 365, 377, 479, 496, 530, 581, 599, 610], "ζ = 1": [36, 47, 65, 90, 102, 122, 122, 129, 151, 153, 170, 172, 194, 201, 212, 228, 229, 230, 264, 265, 275, 283, 296, 301, 319, 363, 385, 449, 524, 543, 543, 593, 625]}, "(0, 0, ζ)": {"ζ = 0": [0, 0, 0, 89, 92, 110, 113, 122, 135, 156, 167, 173, 209, 214, 226, 228, 250, 256, 258, 260, 267, 269, 292, 325, 338, 368, 380, 471, 482, 522, 550, 599, 616], "ζ = 1/4*": [28, 33, 76, 81, 109, 113, 118, 122, 129, 146, 172, 172, 204, 214, 225, 236, 239, 243, 246, 261, 272, 284, 288, 322, 343, 372, 386, 458, 477, 532, 552, 602, 615], "ζ = 1/2": [-47, 44, 65, 100, 103, 115, 115, 138, 141, 142, 180, 195, 202, 211, 216, 220, 224, 236, 256, 260, 280, 282, 287, 334, 337, 383, 384, 449, 471, 538, 555, 604, 613]}}, "density_of_states": {"bin_width_cm-1": 40, "percent_of_modes": [1, 7, 11, 11, 10, 12, 11, 9, 4, 6, 0, 3, 3, 5, 3, 4, 0], "percent_imaginary": 0.2}, "mean_frequency_cm-1": null, "zero_point_energy_meV_per_atom": null, "vibrational_entropy_J_per_K_mol_atoms": null, "isochoric_heat_capacity_J_per_K_mol_atoms": null}, "structure": {"cell": {"a": 9.193, "b": 7.054, "c": 4.43, "beta": 104.09}, "sites": [["Mn", "4i", 0.3584, 0, 0.6703], ["Sn", "2a", 0, 0, 0], ["F", "4i", 0.1388, 0, 0.7296], ["F", "4i", 0.4075, 0, 0.2171], ["F", "8j", 0.1289, 0.1998, 0.2443]], "relaxed_in": "r²SCAN+U (U = 1.7 eV on Mn)", "starting_structure": "a calculated one from the Alexandria database"}, "ground_state": {"method": "r²SCAN+U", "program": "our DFT code", "energy_above_hull_meV_per_atom": 44, "magnetic_order": "antiferromagnetic"}, "notes_on_the_results": {"notes": ["There are imaginary modes at 1 of the 8 wavevectors that were calculated. The lowest calculated mode is 47i cm⁻¹ at q = (0, 0, 1/2). It has 100% of its kinetic energy on F. F moves furthest. So the crystal would distort at 0 K, unless zero-point motion prevents it. Heat can make such a structure stable, which harmonic phonons can't show.", "The sums over the modes don't count as values, since they need every mode to be real. With every imaginary mode, which is 0.2% of all, taken as a real one of the same size, the sums over the zone give a mean frequency of 264 cm⁻¹, a zero-point energy of 49.1 meV per atom, and at 298 K an entropy of 26.0 and a heat capacity of 21.3 J/(K·mol of atoms). The lowest gap in the spectrum runs from 347 to 361 cm⁻¹.", "The forces are those of its calculated antiferromagnetic order at 0 K."]}, "run_times": {"this_property": ["Our DFT code, r²SCAN+U single point, 163 runs (spin-polarised): from 9 s to 54 s (both of those: 22 atoms, 48 k-points) on 16 vCPUs, summing to 62 min.", "Our DFT code, PBEsol+U single point (22 atoms, 40 k-points, spin-polarised): 20 s on 4 vCPUs (Intel Xeon).", "Our DFT code, PBEsol+U single point (22 atoms, 150 k-points, spin-polarised): 16 s on 16 vCPUs (AMD EPYC).", "Our DFT code, PBEsol+U relaxation, 2 runs (22 atoms, spin-polarised): 10 s (36 k-points, 2 steps) and 20 s (40 k-points, 11 steps) on 16 vCPUs (AMD EPYC).", "Our DFT code, PBEsol+U single point with band energies, 2 runs (22 atoms, 150 k-points, spin-polarised): 35 s (bands at 144 k-points) and 41 s (bands at 29 k-points) on 16 vCPUs (AMD EPYC).", "Our DFT code, PBEsol+U DFPT permittivity and Born charges with their ground state (22 atoms, 60 k-points, further k-points of its own for the field's response, spin-polarised): 45 s on 16 vCPUs (AMD EPYC).", "phonopy, phonon spectrum and thermal properties from given force constants (11 atoms): 6 s on 4 vCPUs (AMD EPYC).", "phonopy, phonon density of states from given force constants (11 atoms): 4 s on 4 vCPUs (AMD EPYC).", "phonopy, phonon dispersion from given force constants (11 atoms): 2 s on 4 vCPUs (AMD EPYC).", "Together these used 17 vCPU-hours."]}}